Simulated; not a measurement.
{"formula": "Zr10RhSnSb4", "space_group": "I422", "property": "optical response and colour of a metal", "method": {"name": "r²SCAN", "program": "dft", "known_error": "In our tests on 21 metals, its reflectance near 633 nm missed the measured one by 4 percentage points in the median, but by 19 to 28 in copper, TiN and AuAl₂, and in an earlier test by 38 in VN."}, "notes": ["The spectrum is that of independent particles, without local fields or spin–orbit coupling. The free electrons' damping isn't calculated, but taken as 0.1 eV. The transitions between bands are smeared by 0.1 eV, and their lifetimes, which would smooth peaks and dips, are left out.", "A reflectance is a flat surface's at normal incidence, and the colour is that of its mirror reflection in daylight. They and ε are means over polarisations. The film is free-standing and has that mean ε, and the sunlight is AM1.5G. The sphere is far smaller than the wavelength, and a value for a range is a mean over photon energy.", "The lowest plasmon is taken as the first energy at which ε₁ rises through zero with an ε₂ under 2, or under 5 if that zero is sharp. The strongest peak of energy loss can lie far higher. Over 8 eV ε₁ often grazes zero, so the plasmon can be many eV wide, and another zero could have counted. Its energy hasn't been tested against measurement."], "structure": {"cell": {"a": 11.17, "c": 5.588}, "sites": [["Zr", "4c", 0, 0.5, 0], ["Zr", "16k", 0.0772, 0.2167, 0.2441], ["Rh", "2a", 0, 0, 0], ["Sn", "2b", 0, 0, 0.5], ["Sb", "8j", 0.163, 0.663, 0.25]], "relaxed_in": "r²SCAN", "starting_structure": "a calculated one, made by putting other elements into a structure from the Materials Project or the Crystallography Open Database and relaxing it with the learned potential PET-OMat"}, "values": {"unscreened_plasma_energy_of_free_electrons_eV": 2.25, "least_unscreened_plasma_energy_over_polarisations_eV": 1.58, "polarisation_of_plasmon_and_onset": "along c", "lowest_plasmon_eV": 16.88, "interband_onset_eV": null, "reflectance_percent": {"450 nm": 41, "550 nm": 45, "633 nm": 52, "650 nm": 53}, "permittivity_at_633_nm": {"ε1": -2.1, "ε2": 15}, "interband_ε2": {"0.5 eV": 70, "0.75 eV": 58, "1 eV": 42, "1.25 eV": 31, "1.5 eV": 24, "2 eV": 14, "3 eV": 11, "5 eV": 9.9}, "plasmonic_quality_−ε1/ε2_at_633_nm": 0.14, "colour_CIELAB": {"L*": 73, "a*": 4, "b*": 6, "C*": 7}, "sunlight_absorbed_by_an_opaque_piece_percent": 44, "daylight_through_a_10_nm_film_percent": 34, "width_of_hyperbolic_range_eV": 0.0, "absorption_of_a_small_sphere_in_water_um2_per_um3": {"400 to 700 nm": 17, "700 to 1350 nm": 5.4}, "mean_interband_ε2_from_800_to_2500_nm": 43}, "ground_state": {"method": "r²SCAN", "program": "dft", "energy_above_hull_meV_per_atom": 24, "magnetic_order": "none"}, "notes_on_the_results": {"notes": ["The free electrons' plasma energy is 2.25 eV (1.6 across c and 3.2 along c). The plasmon is given for light polarised along c, where the crystal conducts best. That polarisation's ε₁ first rises through zero at 2.48 eV, but with an ε₂ of 12 that is too damped to count as a plasmon. The lowest zero that is sharp, or has little loss, is the plasmon at 16.88 eV.", "For light polarised along c, the ε₂ of the transitions between bands is already over 1 at 0.3 eV, the lowest energy that is looked at, so no onset is given. A clear window, in which it stays under 1 just above the plasmon, is looked for only where the plasmon lies under 5 eV.", "At 633 nm, depending on the polarisation, it reflects 50% across c and 55% along c, a contrast of 6 points by the unrounded values.", "The absorption of a small sphere of it in water has no strong, clear peak between 0.5 and 5 eV, but rises to 47 μm² per μm³ by 5 eV. The sphere's plasmon needs ε₁ near −3.5 and a small ε₂.", "From 4.57 eV to 5.54 eV, ε₁ is negative for one polarisation and positive for another, and that is the widest of several such stretches. But to count as hyperbolic it has to be larger in size than ε₂ in both, and no such range is 0.05 eV wide. Within that stretch it comes nearest at 5.00 eV, where ε is 1.1 + 9.8i across c and −1.7 + 10i along c."]}, "run_times": {"this_property": ["r²SCAN single point with independent-particle optics (16 atoms, 160 k-points, 80-point k-mesh for the optics, 261 bands, k·p interpolation between the k-points): 1.8 min on 4 vCPUs (AMD EPYC)."]}}